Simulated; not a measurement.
{"formula": "Mn2O3F", "space_group": "Amm2", "property": "refractive index and optical absorption", "method": {"name": "r²SCAN+U by independent particles, moved to HSE06's gap, without excitons, local fields, phonons or spin–orbit coupling", "program": "dft", "known_error": "We have no test on magnets, and in our tests on 54 other crystals with direct gaps over 1.2 eV, it missed the refractive index measured below the gap by 3% on average."}, "notes": ["In a magnet one shift for all transitions is crude, and those within an ion's own shell, which colour many such crystals, are missing.", "The onsets share the error of HSE06's gap. In our tests on 44 magnetic insulators of 3d metals, HSE06 missed the measured gap, mostly an edge of absorption, by 0.7 eV on average, and was usually too wide.", "The remaining notes are on the crystal's structure and ground state.", "In our tests on oxides, the gap in r²SCAN with a U missed measured ones by 0.5 eV on average, and was about as often too wide as too narrow.", "r²SCAN+U can choose the wrong magnetic order, or give one to a crystal that really has none."], "structure": {"cell": {"a": 2.887, "b": 6.184, "c": 6.99}, "sites": [["Mn", "2a", 0, 0, 0], ["Mn", "2b", 0.5, 0, 0.4695], ["O", "2a", 0, 0, 0.3043], ["O", "4e", 0.5, 0.1989, 0.9854], ["F", "2a", 0, 0, 0.6619]], "relaxed_in": "r²SCAN+U (U = 1.7 eV on Mn)", "starting_structure": "a calculated one from the Materials Project"}, "values": {"refractive_index_at_long_wavelengths": 2.51, "electronic_permittivity": 6.28, "refractive_index_at_589_nm": 2.95, "refractive_index_at_589_nm_by_polarisation": {"along a": 2.84, "along b": 2.68, "along c": 3.3}, "birefringence_at_long_wavelengths": 0.072, "birefringence_at_589_nm": 0.622, "abbe_number": null, "onset_of_direct_absorption_at_1_per_μm_eV": 2.33, "onset_above_band_gap_eV": 0.63, "onset_of_direct_absorption_at_10_per_μm_eV": 2.39, "direct_absorption_at_589_nm_per_μm": 0, "efficiency_of_an_ideal_solar_cell_0.5_μm_thick_by_direct_absorption_percent": 10.7}, "ground_state": {"method": "r²SCAN+U", "program": "dft", "energy_above_hull_meV_per_atom": 34, "magnetic_order": "antiferromagnetic"}, "notes_on_the_results": {"notes": ["Every transition is moved up by 1.15 eV, which makes the least direct gap 2.33 eV, as in HSE06. The band gap in HSE06 is 1.71 eV, and without phonons nothing is absorbed between the two.", "The transition across r²SCAN+U's least direct gap is weak: its Kane energy 2|p|²/m is 0.09 eV, as a mean over polarisations (0.26 along a, 0.00 along b and 0.00 along c). The first transition at that point whose mean Kane energy is 1 eV or more lies 0.15 eV higher. But absorption is strong just above that gap, so the transition across the least direct gap doesn't describe the edge.", "Some polarisation reaches 1 per μm at 2.33 eV, and at 2.68 eV all of them do, a spread of 0.35 eV. By axis, it is first reached at 2.37 eV along a, 2.68 eV along b and 2.33 eV along c.", "Up to 9 eV, the mean ε₂, smoothed, has peaks of 7.1 at 3.0 eV, 6.9 at 4.9 eV and 7.3 at 6.4 eV.", "The mean index rises by 0.2978 from 656 to 486 nm, for an Abbe number of 6.6, which doesn't count, since the crystal absorbs at or near those wavelengths.", "Sunlight (AM1.5G) offers 22.3 mA/cm² above the band gap of 1.71 eV, of which a film 500 nm thick on a mirror, with no reflection at its front, absorbs 8.4 by direct transitions. With only the radiative loss of a perfect absorber with that gap, a film's efficiency would be 10.7%. With so indirect a gap a real film also absorbs with a phonon's help, as silicon does, and could be far more efficient."]}, "run_times": {"this_property": ["HSE06 single point with band energies (12 atoms, 72 k-points, bands at 3 k-points, spin-polarised): 35 s on 16 vCPUs (AMD EPYC).", "r²SCAN+U single point with independent-particle optics, 2 runs (12 atoms, 320 k-points, spin-polarised): 69 s (1 k-point for the optics, 36 empty bands) and 35 min (51 empty bands) on 4 vCPUs (AMD EPYC).", "Together these used 2.5 vCPU-hours."]}}